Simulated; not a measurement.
{"formula": "BiTe2", "space_group": "C2/m", "property": "surface energy and band edges", "of": {"face": "(2 0 1)", "termination": "Te, with Te at 0.61 Å and 2 Te at 1.17 Å beneath it as cut"}, "method": {"name": "r²SCAN+rVV10 on a slab, with HSE06 for the band edges that are marked so", "program": "dft", "known_error": "In our tests on ten faces, ionisation energies were on average 0.4 eV off in HSE06 and 0.8 in r²SCAN, and up to 1.1 and 1.7 too low (MgO), and seven faces' affinities 0.3 and 0.4 eV off on average, and up to 0.9 and 1.2; the surface energy is untested."}, "notes": ["The band edges given are the crystal's own.", "The surface stress is rough: in our test on one face of a metal, it went from 0.8 to 1.9 N/m with the mesh and the thickness.", "Layers, chains or molecules can stay where the learned potential left them, with forces under the limit, so the outer atoms' moves are unsure.", "The cut parts a slightly buckled plane of atoms, and a face that ends in the whole plane can have very different values.", "The cut breaks 2.2 Bi–Te (2.92 Å) and 1.1 Te–Te (2.78 Å) bonds per nm², for the two new faces together.", "The slab is bare and stoichiometric. A learned potential (PET-OMat) chose its cut and starting positions, from which r²SCAN+rVV10 relaxed it, with its middle held. A reconstruction may have been missed.", "The remaining notes are on the crystal's structure and ground state.", "Without spin–orbit coupling, the gap in r²SCAN+rVV10 of a compound of Pb, Bi or Po can be far wider than the real one, as it is in PbTe and Bi₂Te₃.", "With spin–orbit coupling a gap in r²SCAN+rVV10 is usually too narrow, so it needn't be nearer the real one than the gap without."], "caution": "Some of these results are doubtful; see the notes after them.", "structure": {"cell": {"a": 18.362, "b": 4.422, "c": 13.193, "beta": 128.14}, "sites": [["Bi", "4i", 0.1164, 0, 0.4045], ["Bi", "4i", 0.1969, 0, 0.0854], ["Te", "4i", 0.1542, 0, 0.8325], ["Te", "4i", 0.2954, 0, 0.6616], ["Te", "4i", 0.4082, 0, 0.4494], ["Te", "4i", 0.4624, 0, 0.0645]], "relaxed_in": "r²SCAN+rVV10", "starting_structure": "a guess, made by putting other elements into another crystal's structure, and relaxing or resizing it with learned potentials", "slab": {"atoms": 60, "thickness_A": 23.6, "surface_cell": {"a": 4.42, "b": 20.32, "gamma": 83.8}}}, "values": {"surface_energy_J_per_m2": 0.43, "ionisation_energy_eV": 5.36, "electron_affinity_eV": 4.86, "ionisation_energy_hse06_eV": 5.5, "electron_affinity_hse06_eV": 4.8, "work_function_eV": 5.48, "gap_at_face_eV": 0.0, "tensile_surface_stress_averaged_over_directions_N_per_m": 0.9, "outer_atoms_move_out_from_slab_middle_A": {"Te": -0.16}}, "ground_state": {"method": "r²SCAN+rVV10", "program": "dft", "energy_above_hull_meV_per_atom": 47, "magnetic_order": "none"}, "notes_on_the_results": {"notes": ["The face has states of its own at the Fermi level. Moments or a larger reconstruction could open a gap and lower the energy.", "In the slab's middle the Fermi level lies 0.1 eV under the crystal's gap. In a thick crystal, charge would pass between the face and the inside and bend the bands, so the ionisation energy and the affinity may be too low by about as much.", "HSE06 was run on a mesh that is coarse for a slab with no gap, so its band edges are less sure.", "The values leave out spin–orbit coupling, which takes the crystal's gap from 0.50 to 0.00 eV, and can move both band edges. If it inverts the bands, the real face may have states that cross the gap.", "The remaining notes are on the crystal's structure and ground state.", "Learned potentials relaxed some other structures of this formula and put them higher, and DFT didn't calculate them, so one may still be lower."]}, "run_times": {"this_property": ["The learned potential PET-OMat, first guess at the structure, which DFT may not use (12 atoms): 7 s on 4 vCPUs (Intel Xeon).", "The learned potential PET-OMat, screening and relaxations of candidate slabs, 3 runs (at most 128 atoms): from 78 s (1 face) to 6.0 min (16 faces) on 16 vCPUs (AMD EPYC), summing to 9.4 min.", "r²SCAN+rVV10 single point, 13 runs: from 8 s (12 atoms, 84 k-points) to 3.0 min (60 atoms, 39 k-points, cell with vacuum) on 16 vCPUs (AMD EPYC), summing to 10 min.", "r²SCAN+rVV10 relaxation in a fixed cell, 7 runs (cell with vacuum): from 51 s (24 atoms, 15 k-points, 6 steps) to 3.8 min (60 atoms, 18 k-points, 9 steps) on 16 vCPUs (AMD EPYC), summing to 14 min.", "r²SCAN+rVV10 single point with band energies, 2 runs (cell with vacuum): 1.8 min (36 atoms, 21 k-points, bands at 26 k-points) and 4.3 min (96 atoms, 6 k-points, bands at 14 k-points) on 16 vCPUs (AMD EPYC).", "r²SCAN+rVV10 single point with band energies, 2 runs (12 atoms, 48 k-points, bands at 1 k-point): 14 to 15 s each on 4 vCPUs (AMD EPYC).", "HSE06 single point with band energies (12 atoms, 48 k-points, bands at 6 k-points): 30 s on 32 vCPUs (AMD EPYC).", "HSE06 single point, 3 runs (cell with vacuum): from 93 s (24 atoms, 8 k-points) to 6.2 min (60 atoms, 4 k-points) on 16 vCPUs (AMD EPYC), summing to 9.4 min.", "Together these used 14 vCPU-hours.", "These runs were for 3 cuts of its faces together."]}}